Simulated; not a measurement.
{"material": "amorphous SiO₂/largely crystalline HfO₂ with an oxide layer of 75% Sn and 25% Mg", "family": "dipole layers between amorphous silica and largely crystalline hafnia", "design": {"dopant": "Sn", "codopant": "Mg", "share": 25}, "added_cations_1e14_per_cm2": {"Mg": 1.81, "Sn": 5.44}, "method": "Learned potentials made this structure. NEP89 quenched the two films, and PET-MAD relaxed them, and then, with every mass set to 25 u, melted the middle of the stack at 5000 K, held it at 3200 K for 4.5 ps, cooled it to 1400 K in 9 ps and then to 100 K, and relaxed it. r²SCAN at 500 eV (PAW, Γ point, dipole correction) then relaxed it for up to 12 steps, towards 0.12 eV/Å. Atoms tagged 0 stayed where the potentials put them, and those tagged 2 moved as one body. The undoped stacks' and crystalline oxides' values were calculated beforehand in the DFT code, with the same PAW files. A threshold shift is the vacuum step of a blank, which is the same stack with a layer of HfO₂, less this stack's.", "check_against_measurements": "This method missed its check: for six elements, differences between mean shifts were 0.32 V off, where 0.25 was allowed and predicting no change gives 0.44. That supports a large change's direction, and not its size. The other quantities are unchecked. No measured shift was compared for Sn.", "limits": "There is no silicon channel, gate metal or fixed charge, and the layer was put at the interface by hand. The potentials have no explicit long-range electrostatics. PET-MAD's energies favour large dipoles more than r²SCAN's do, so it probably exaggerates differences between layers. The slab's free faces can set its gap. The melt's height is fixed by an assumed volume for each oxide, which the added thickness mostly repeats.", "note": "This is one small glass. Its step scatters from glass to glass by 0.6 to 1.2 V, depending on the layer, so only the mean of many is a prediction. A state's shares are as the DFT code divides it among the atoms, and another division would give other shares.", "zero_of_the_shifts": "The blank only adds HfO₂ to HfO₂, which should shift nothing, yet its vacuum step lies 0.26 ± 0.05 V from that of the stack with no layer, for an unknown cause. So the zero of these shifts is unsure by about that much, and those from the blank were mostly more negative than the measured ones. This layer's mean shift is negative from the blank and positive from the stack with no layer, so the calculation doesn't show which way it moves a threshold.", "threshold_shift_of_all_cells_V": {"mean": -0.098, "standard_error": 0.077, "cells": 116, "mean_from_the_stack_with_no_layer": 0.179}, "r2SCAN": {"vacuum_step_hafnia_less_silica_eV": -3.56, "slab_gap_eV": 1.534, "highest_filled_state_shares": {"O": 0.95, "Si": 0.04, "Hf": 0.0, "Sn": 0.0, "Mg": 0.01}, "lowest_empty_state_shares": {"O": 0.58, "Si": 0.02, "Hf": 0.05, "Sn": 0.34, "Mg": 0.0}, "threshold_shift_V": 1.989, "largest_force_left_eV_per_angstrom": 0.099, "dopants": {"Mg": {"effective_coordination_number": 3.56, "oxygen_bond_angstrom": 1.97, "share_of_its_oxygens_on_Si": 0.44, "share_of_its_oxygens_on_Hf": 0.56}, "Sn": {"effective_coordination_number": 4.71, "oxygen_bond_angstrom": 2.012, "share_of_its_oxygens_on_Si": 0.45, "share_of_its_oxygens_on_Hf": 0.45}}, "Si_O_Si_bridges": 41, "oxygens_on_one_Si": 14, "O_O_bonds": 0}, "structure_from_the_learned_potentials": {"cell_angstrom": [10.5, 10.5, 29.0], "elements": "O Si Si O O Si Si O O Si O O O O O O Si Si O O O O O Si O O O O O Si O O Si Si Si O O O O O Si O Si O O Si O Si O O O O O O Si Si Si O Si O Si O O O O O Si Si Si O O O O O O O Hf O O Hf Hf O Hf O Hf O O Hf O O O Hf O O Hf O Hf O O Hf O O O O Hf O O O Hf Hf O O O Hf O Hf O Hf O O O Hf O Hf O Hf O O O Hf O O Hf O O Hf O Hf O O O Hf O O Sn O O Sn O Sn Mg O Sn O O O O Sn O Mg O O Sn O O O", "tags": "0111011010010010000011001111000001011000110100110100011000110100110110001221211212112121121222211112112222122112222121112112211212111221221121221111111111111111111111", "positions_angstrom": [[3.617, 1.126, 7.342], [0.542, 1.378, 13.369], [4.578, 8.493, 14.663], [7.507, 0.706, 9.691], [2.63, 7.328, 5.516], [7.196, 6.828, 11.657], [2.815, 1.76, 11.499], [6.095, 4.151, 5.753], [1.889, 7.195, 12.613], [1.507, 3.139, 6.138], [9.418, 0.23, 5.97], [1.871, 8.094, 10.013], [2.141, 4.634, 5.899], [0.182, 6.115, 5.962], [6.038, 2.817, 10.129], [10.441, 2.784, 5.806], [6.279, 2.517, 5.943], [1.749, 6.162, 6.292], [7.219, 9.412, 6.821], [8.988, 1.961, 7.892], [3.136, 0.245, 11.977], [10.212, 0.028, 13.29], [2.459, 2.173, 5.242], [8.832, 9.543, 6.922], [4.121, 9.586, 15.754], [4.375, 8.84, 10.707], [6.062, 7.967, 15.236], [4.789, 9.165, 13.241], [9.32, 8.074, 6.526], [2.61, 7.685, 8.611], [4.846, 8.746, 6.282], [6.202, 2.205, 7.542], [6.778, 5.261, 6.743], [0.998, 7.452, 11.252], [9.443, 6.507, 6.898], [10.037, 1.169, 10.278], [7.338, 8.372, 12.145], [1.699, 2.822, 7.733], [9.465, 6.393, 8.529], [7.808, 2.2, 5.491], [2.386, 6.37, 13.911], [5.757, 6.627, 10.919], [3.26, 8.761, 6.059], [9.351, 4.094, 10.066], [5.09, 1.649, 5.226], [9.194, 1.832, 6.268], [1.29, 2.067, 12.066], [4.531, 9.942, 11.857], [9.324, 9.931, 8.421], [8.366, 6.451, 10.696], [3.969, 6.852, 8.925], [2.619, 8.9, 7.537], [6.53, 4.688, 8.243], [3.1, 5.023, 13.401], [6.731, 1.518, 10.816], [3.077, 2.262, 8.369], [6.088, 8.315, 7.189], [6.265, 6.781, 6.698], [9.554, 5.64, 9.964], [7.991, 2.505, 15.861], [3.602, 1.123, 5.712], [2.824, 1.77, 9.887], [8.343, 5.433, 6.398], [1.749, 6.509, 7.899], [8.616, 5.413, 15.942], [0.459, 6.026, 10.723], [5.746, 3.326, 8.62], [9.044, 0.861, 9.116], [5.04, 7.625, 9.886], [5.972, 8.356, 8.821], [3.092, 10.142, 5.209], [4.138, 3.494, 8.47], [6.533, 4.546, 17.736], [0.211, 7.992, 21.768], [0.26, 9.743, 23.722], [6.64, 2.798, 20.187], [1.625, 9.741, 22.248], [4.223, 0.187, 19.396], [9.444, 3.972, 17.937], [6.874, 2.734, 22.266], [0.694, 7.878, 19.183], [5.463, 0.989, 21.778], [6.088, 3.181, 16.224], [7.075, 9.907, 20.191], [9.466, 4.485, 23.358], [7.64, 10.356, 14.19], [8.318, 9.739, 23.788], [2.537, 4.524, 19.486], [0.308, 1.104, 18.663], [7.986, 4.484, 21.979], [3.896, 2.762, 12.158], [6.874, 6.235, 22.266], [3.061, 9.739, 23.782], [8.32, 6.238, 23.788], [1.625, 2.74, 22.245], [10.311, 6.51, 17.959], [4.114, 9.486, 17.705], [2.009, 4.729, 17.636], [8.656, 7.972, 14.736], [6.877, 9.736, 22.262], [1.34, 9.846, 20.173], [6.39, 9.764, 17.626], [5.504, 2.734, 23.738], [5.459, 4.484, 21.78], [1.624, 6.241, 22.248], [2.74, 7.991, 21.964], [1.665, 6.392, 20.138], [7.989, 7.986, 21.974], [9.464, 7.987, 23.358], [5.628, 4.456, 19.595], [0.593, 2.894, 16.297], [5.46, 7.98, 21.779], [8.319, 2.734, 23.791], [9.466, 0.988, 23.357], [5.505, 6.233, 23.738], [9.422, 1.91, 17.266], [0.209, 4.49, 21.766], [6.148, 1.069, 19.285], [3.974, 3.069, 15.566], [7.76, 7.562, 17.375], [0.261, 2.74, 23.723], [8.305, 5.604, 17.948], [5.71, 1.795, 17.52], [4.207, 4.488, 23.36], [5.504, 9.737, 23.729], [2.298, 1.0, 19.429], [9.41, 8.9, 19.331], [2.743, 0.989, 21.962], [9.145, 0.076, 16.548], [4.208, 7.987, 23.36], [5.027, 8.034, 18.8], [2.467, 8.414, 18.363], [9.564, 0.257, 19.97], [2.738, 4.493, 21.964], [0.26, 6.238, 23.724], [6.952, 8.225, 19.082], [0.214, 0.994, 21.766], [4.209, 0.987, 23.358], [8.28, 1.317, 18.883], [1.715, 2.762, 20.156], [7.991, 0.987, 21.971], [0.411, 5.012, 16.554], [3.062, 2.74, 23.774], [3.062, 6.242, 23.779], [8.979, 9.048, 12.997], [6.076, 2.524, 14.178], [10.264, 8.373, 11.696], [7.276, 6.352, 14.792], [3.514, 7.286, 14.667], [4.564, 3.802, 13.682], [3.65, 7.563, 20.064], [1.737, 1.138, 14.429], [7.7, 9.317, 16.036], [1.224, 5.932, 14.997], [9.847, 2.512, 13.571], [4.126, 5.733, 19.804], [7.222, 5.812, 12.932], [7.956, 1.808, 13.897], [5.692, 0.526, 11.558], [9.781, 2.742, 11.255], [5.756, 4.959, 15.044], [4.089, 3.255, 19.188], [2.364, 2.05, 15.995], [7.803, 2.078, 11.929], [2.736, 0.807, 17.458], [7.148, 6.204, 19.756]]}, "structure_after_r2SCAN": {"cell_angstrom": [10.5, 10.5, 29.0], "elements": "O Si Si O O Si Si O O Si O O O O O O Si Si O O O O O Si O O O O O Si O O Si Si Si O O O O O Si O Si O O Si O Si O O O O O O Si Si Si O Si O Si O O O O O Si Si Si O O O O O O O Hf O O Hf Hf O Hf O Hf O O Hf O O O Hf O O Hf O Hf O O Hf O O O O Hf O O O Hf Hf O O O Hf O Hf O Hf O O O Hf O Hf O Hf O O O Hf O O Hf O O Hf O Hf O O O Hf O O Sn O O Sn O Sn Mg O Sn O O O O Sn O Mg O O Sn O O O", "tags": "0111011010010010000011001111000001011000110100110100011000110100110110001221211212112121121222211112112222122112222121112112211212111221221121221111111111111111111111", "positions_angstrom": [[3.617, 1.126, 7.342], [0.548, 1.448, 13.396], [4.58, 8.736, 14.692], [7.528, 0.72, 9.717], [2.63, 7.328, 5.516], [7.192, 6.914, 11.634], [2.816, 1.84, 11.516], [6.095, 4.151, 5.753], [1.841, 7.47, 12.616], [1.507, 3.139, 6.138], [9.418, 0.23, 5.97], [1.878, 8.158, 9.991], [2.141, 4.634, 5.899], [0.182, 6.115, 5.962], [6.044, 2.857, 10.142], [10.441, 2.784, 5.806], [6.279, 2.517, 5.943], [1.749, 6.162, 6.292], [7.219, 9.412, 6.821], [8.988, 1.961, 7.892], [3.15, 0.331, 12.001], [10.305, 0.047, 13.363], [2.459, 2.173, 5.242], [8.832, 9.543, 6.922], [4.141, 9.89, 15.731], [4.384, 8.898, 10.709], [6.058, 8.233, 15.298], [4.829, 9.287, 13.234], [9.32, 8.074, 6.526], [2.61, 7.685, 8.611], [4.846, 8.746, 6.282], [6.202, 2.205, 7.542], [6.778, 5.261, 6.743], [0.969, 7.597, 11.221], [9.443, 6.507, 6.898], [10.048, 1.147, 10.285], [7.322, 8.469, 12.124], [1.699, 2.822, 7.733], [9.465, 6.393, 8.529], [7.808, 2.2, 5.491], [2.434, 6.642, 13.859], [5.741, 6.685, 10.942], [3.26, 8.761, 6.059], [9.422, 4.15, 10.108], [5.09, 1.649, 5.226], [9.194, 1.832, 6.268], [1.279, 2.126, 12.083], [4.539, 10.024, 11.835], [9.324, 9.931, 8.421], [8.359, 6.492, 10.698], [3.969, 6.852, 8.925], [2.619, 8.9, 7.537], [6.53, 4.688, 8.243], [3.247, 5.394, 13.228], [6.757, 1.569, 10.81], [3.077, 2.262, 8.369], [6.088, 8.315, 7.189], [6.265, 6.781, 6.698], [9.573, 5.697, 9.98], [7.986, 2.821, 15.843], [3.602, 1.123, 5.712], [2.834, 1.816, 9.91], [8.343, 5.433, 6.398], [1.749, 6.509, 7.899], [8.607, 5.766, 15.924], [0.444, 6.139, 10.778], [5.746, 3.326, 8.62], [9.056, 0.86, 9.108], [5.021, 7.661, 9.882], [5.972, 8.356, 8.821], [3.092, 10.142, 5.209], [4.138, 3.494, 8.47], [6.59, 4.918, 17.724], [0.243, 8.442, 21.759], [0.292, 10.193, 23.714], [6.691, 3.241, 20.178], [1.658, 10.192, 22.239], [4.28, 0.623, 19.396], [9.519, 4.345, 17.869], [6.906, 3.185, 22.258], [0.76, 8.29, 19.097], [5.495, 1.44, 21.769], [6.103, 3.564, 16.198], [7.128, 10.347, 20.18], [9.498, 4.936, 23.35], [7.621, 10.604, 14.165], [8.35, 10.189, 23.779], [2.601, 4.962, 19.493], [0.351, 1.519, 18.645], [8.018, 4.935, 21.971], [3.823, 2.884, 12.234], [6.906, 6.686, 22.257], [3.093, 10.19, 23.774], [8.352, 6.689, 23.779], [1.657, 3.191, 22.236], [10.384, 6.903, 17.905], [4.223, 9.916, 17.682], [2.074, 5.147, 17.652], [8.656, 8.236, 14.675], [6.91, 10.187, 22.253], [1.391, 10.28, 20.165], [6.468, 10.156, 17.572], [5.536, 3.185, 23.73], [5.491, 4.934, 21.771], [1.656, 6.692, 22.239], [2.772, 8.442, 21.955], [1.692, 6.834, 20.126], [8.021, 8.437, 21.966], [9.496, 8.438, 23.349], [5.683, 4.911, 19.569], [0.681, 3.231, 16.27], [5.492, 8.431, 21.771], [8.351, 3.185, 23.783], [9.498, 1.438, 23.348], [5.537, 6.683, 23.73], [9.471, 2.258, 17.194], [0.241, 4.94, 21.758], [6.198, 1.521, 19.264], [3.983, 3.38, 15.486], [7.863, 7.966, 17.372], [0.294, 3.191, 23.715], [8.366, 5.98, 17.901], [5.689, 2.175, 17.502], [4.24, 4.939, 23.352], [5.536, 10.187, 23.72], [2.353, 1.42, 19.406], [9.472, 9.325, 19.305], [2.775, 1.439, 21.953], [9.218, 0.409, 16.499], [4.24, 8.438, 23.352], [5.117, 8.488, 18.827], [2.554, 8.838, 18.365], [9.609, 0.682, 19.941], [2.771, 4.944, 21.955], [0.292, 6.689, 23.716], [7.048, 8.655, 19.063], [0.246, 1.445, 21.757], [4.241, 1.438, 23.35], [8.327, 1.725, 18.832], [1.784, 3.188, 20.149], [8.023, 1.438, 21.963], [0.495, 5.335, 16.546], [3.094, 3.19, 23.766], [3.094, 6.692, 23.771], [8.963, 9.229, 12.883], [6.127, 2.89, 14.136], [10.205, 8.524, 11.574], [7.245, 6.65, 14.753], [3.482, 7.561, 14.718], [4.589, 4.074, 13.592], [3.697, 8.018, 20.036], [1.724, 1.266, 14.493], [7.78, 9.622, 15.983], [1.304, 6.097, 14.923], [9.862, 2.577, 13.612], [4.18, 6.186, 19.809], [7.218, 5.944, 12.952], [7.937, 2.045, 13.884], [5.698, 0.613, 11.568], [9.867, 2.754, 11.206], [5.719, 5.292, 15.061], [4.154, 3.711, 19.173], [2.41, 2.326, 15.911], [7.839, 2.136, 11.918], [2.796, 1.178, 17.445], [7.21, 6.638, 19.742]]}, "run_times": ["melt and quench of 2 cells with the learned potential PET-MAD, 64 runs (166 atoms): 2,126 to 6,181 s each on 4 vCPUs (AMD EPYC, Intel Xeon).", "r²SCAN relaxation, 127 runs (166 atoms): 137 to 1,280 s each on 16 vCPUs (AMD EPYC, Intel Xeon).", "HSE06 single point, 4 runs (166 atoms): 487 to 764 s each on 16 vCPUs (AMD EPYC, Intel Xeon)."]}